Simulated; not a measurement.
{"step": "MoF5* + AlH3* → AlH3F* + MoF4*", "face": "Mo(110)", "about": "Part of a network of reactions for the thermal atomic layer deposition of Mo on itself. The slab was cut from the crystal at rev-vdW-DF2's lattice (a = 3.149 Å), and is 6.7 Å thick, with its lowest 50% of atoms held. In rev-vdW-DF2's tests of this slab with Cl, CO and an adatom, a finer k-mesh than the energies' moved an energy of adsorption by up to 0.03 eV (1.5%), a wider cell (where the site was the same) by 0.02 eV (0.8%), and more held layers by 0.02 eV (0.9%), where the percentages are of those energies' mean size. ", "method": "Plane-wave PAW DFT in our DFT code. rev-vdW-DF2 made the structures and vibrations, from starts that learned potentials proposed, and r²SCAN+rVV10, optB88-vdW and RPBE are single points on those structures. optB88-vdW is close kin to rev-vdW-DF2, so their agreement shows little, and RPBE has no dispersion, so it binds large fragments too weakly. A star marks what is adsorbed. Each fragment is alone in its cell on a clean face, where a film that grows is crowded and rough. Energies are electronic, with no zero-point energy unless they say so. The slab is Mo64, with its lowest 32 atoms held, in a cell of 1.12 nm² by 22.5 Å, with a dipole correction. Its k-mesh is 2×2 shifted for structures and 3×3 for energies, which are extrapolated from a Gaussian smearing of 0.2 eV. Each energy had a search for lower electronic states. rev-vdW-DF2's also tested for a magnet, and the other methods have spin only where it found one. Wavenumbers are with the slab held still, so by the reduced mass the stretch of a bond to one of its atoms is too low, by up to about half where that atom is much the lighter. Reactants and products are each at their lowest found, and apart, from runs that aren't among those timed here. For a metal complex that any cycle doses, a whole silane, H2, O2, O3 and N2O, that is only among the forms in which it lands from the gas. Atoms count as bonded within 1.22 times the sum of their covalent radii plus 0.1 Å, and hollows of different stacking aren't told apart.", "search": "The learned potential PET-MAD began 36 scans and 80 guesses with the bonds half made, and refined the lowest, which it also tried at 24 other places. Another learned potential climbed from 32 copies of the lowest tops. DFT tried 1 of the lowest paths, and a lower one may exist. Moves between sites and conformers are taken to be faster than the step. One calculator jumped between all these structures, which is the likely cause of any warning on its trajectory's energy.", "known_errors": ["Against 15 barriers of small molecules on Ru, Rh, Ir and NiAl, derived from measurements (three are those of functionals that match molecular beams, one of them RPBE), the mean absolute error was 0.41 eV (46% of the mean size) in rev-vdW-DF2, 0.50 (55%) in r²SCAN+rVV10, 0.35 (39%) in optB88-vdW and 0.16 (18%) in RPBE. On average rev-vdW-DF2 put the 7 from the gas 0.56 eV (77%) too low, the 5 splittings on the surface 0.29 eV (31%) too low and the 3 recombinations 0.28 eV (22%) too high. In rev-vdW-DF2, 29 differences between them of over 0.2 eV (0.87 on average) were 58% off, and 86% had the right sign. So rev-vdW-DF2 missed our pass mark (0.2 eV and 25%, with differences under 50% off and 85% right in sign). RPBE met it. Trends between faces are barely tested. No measured case had a halogen, a precursor or a large ligand, or was on Mo or a silicide.", "In all 26 whole reactions that were checked against tabulated enthalpies (of metal halides, carbonyls and RuO₄), all four methods put the way from the gaseous precursor to the film too far uphill, by a mean 1.6 to 1.9 eV a molecule (47% to 57% of the mean size). Their spread doesn't show this error, and how it's shared among the steps is unknown.", "A random 162 steps were searched again on PET-MAD alone, about three times as hard and from another seed. In rev-vdW-DF2 its top was over 0.1 eV lower (about 14% of a typical barrier) in 24, and that much higher in 11. Only 10 of the lower ones were converged saddles that lead to the products, and those were at most 0.5 eV lower.", "As a test of the program alone, VASP made r²SCAN+rVV10 single points on the same structures for 1099 steps of smaller fragments without spin. Its barriers differed from our DFT code's by a mean 0.004 eV (0.6% of their mean size), and by at most 0.03."], "outcome": "The top is a saddle that was converged on DFT's forces, with a negative curvature along its mode. DFT relaxations from its two sides gave the structures before and after it. Those could stop at 0.05 eV/Å, so either may be a shelf and no true minimum.", "top_above_the_reactants_eV": {"r²SCAN+rVV10": 0.8, "optB88-vdW": 0.72, "RPBE": 1.06}, "rates": {"about": "By transition-state theory, at kT/h over the highest in free energy of the top and the two sides, with no tunnelling, diffusion or count of equivalent paths. Where two fragments meet, a constant is per site, and is to be multiplied by both coverages. The adsorbate's atoms vibrate harmonically on a rigid slab, with imaginary modes and those under 50 cm⁻¹ raised to that, which understates the entropy of what is loosely bound.", "°C": [200, 300, 400], "forward": {"rev-vdW-DF2_zero_point_change_to_the_top_eV": -0.02, "rev-vdW-DF2_prefactor_over_the_top_at_300_°C_per_s": "5.6e+12", "log10_rate_constant_per_s": {"rev-vdW-DF2": [4.8, 6.2, 7.2], "r²SCAN+rVV10": [4.4, 5.9, 6.9], "optB88-vdW": [5.2, 6.6, 7.5], "RPBE": [1.7, 3.7, 5.0], "range": [3.5, 2.9, 2.5], "range_without_RPBE": [0.8, 0.7, 0.6]}}}, "in_rev-vdW-DF2": {"apart": {"MoF5*": "Mo to 4 Mo; F to 1 Mo (×4)", "AlH3*": "Al to 3 Mo; H to 1 Mo (×2)", "MoF4*": "Mo to 4 Mo; F to 1 Mo (×4)"}, "along_the_path": {"before": {"eV_against_the_top_on_the_structures_mesh": 0.0, "parting_Mo1–F4_Å": 2.3, "forming_F4–Al7_Å": 2.8, "bonded": "Mo to 3 Mo; F to 1 Mo (×2); F to 2 Mo (×2); Al to 3 Mo; H to 1 Mo (×2)"}, "top": {"eV_against_the_top_on_the_structures_mesh": 0.0, "parting_Mo1–F4_Å": 2.43, "forming_F4–Al7_Å": 2.72, "bonded": "Mo to 3 Mo; F to 1 Mo (×2); F to 2 Mo (×2); Al to 3 Mo; H to 1 Mo (×2)"}, "after": {"eV_against_the_top_on_the_structures_mesh": -1.43, "parting_Mo1–F4_Å": 3.85, "forming_F4–Al7_Å": 1.78, "bonded": "Mo to 3 Mo; F to 1 Mo (×3); F to 2 Mo; Al to 3 Mo; H to 1 Mo; H to 3 Mo"}}, "at_the_top": {"bonds_to_the_slab_Å": {"Mo1–Mo(s)": [2.59, 2.64, 2.77], "F2–Mo(s)": [2.29], "F3–Mo(s)": [2.2, 2.31], "F4–Mo(s)": [2.19, 2.29], "F5–Mo(s)": [2.22], "Al7–Mo(s)": [2.62, 2.75, 2.88], "H8–Mo(s)": [1.84], "H9–Mo(s)": [1.83]}, "own_bonds_Å": {"Mo1–F2": 2.0, "Mo1–F3": 2.23, "Mo1–F4": 2.43, "Mo1–F5": 2.0, "Mo1–F6": 1.88, "Al7–H8": 1.8, "Al7–H9": 1.83, "Al7–H10": 1.58}, "bader_charge_e": -2.01, "bader_charges_e": {"Mo1": 1.49, "F2": -0.67, "F3": -0.71, "F4": -0.73, "F5": -0.66, "F6": -0.61, "Al7": 1.74}, "work_function_eV": {"clean": 4.84, "with_it": 5.15}, "d_band_centre_of_the_bonded_atoms_when_clean_eV": -0.21, "largest_move_of_a_slab_atom_Å": 0.14, "wavenumbers_cm-1": "77i 70 86 102 102 111 149 155 181 207 209 228 248 251 274 285 308 350 370 436 455 468 492 509 606 950 1019 1444 1478 1903", "structure_Å": "Mo1 0.00 0.00 2.17; F2 0.39 -1.96 2.25; F3 2.18 -0.30 1.81; F4 -1.89 -1.49 1.82; F5 -1.70 1.03 2.29; F6 0.78 1.43 3.11; Al7 -3.66 -3.53 2.15; H8 -2.08 -4.35 1.83; H9 -4.74 -4.95 1.75; H10 -3.72 -3.17 3.68; Mo(s) -0.41 -1.81 0.11; Mo(s) -1.35 0.92 0.10; Mo(s) 1.34 0.83 0.11; Mo(s) 2.46 -1.77 0.04; Mo(s) -3.15 -1.64 0.04; Mo(s) -5.01 -4.32 0.05; Mo(s) -2.16 -4.35 -0.01"}}, "notes": ["AlH3F* has no energy, as it relaxed to AlF* + 3 H*.", "Past the top further bonds part, to give MoF4* + AlH2F* + H*, so the path doesn't end at the equation's products, and any backward rate follows only from detailed balance."], "run_times": ["a search for a fragment's poses with the learned potential PET-MAD (70 atoms): 391 s on 16 vCPUs (AMD EPYC).", "a search for a step's saddles with the learned potential PET-MAD (74 atoms): 1,291 s on 16 vCPUs (AMD EPYC).", "rev-vdW-DF2 search for a saddle and its ends in our DFT code, with the learned potential PET-MAD choosing the steps, 2 runs (74 atoms): 503 to 1,346 s each on 16 vCPUs (AMD EPYC, Intel Xeon).", "rev-vdW-DF2 relaxation of a slab in our DFT code (64 atoms): 29 s on 16 vCPUs (AMD EPYC).", "rev-vdW-DF2 single point on a slab in our DFT code, with a search for lower electronic states, 3 runs (64 to 74 atoms): 19 to 335 s each on 16 vCPUs (AMD EPYC).", "r²SCAN+rVV10 single point on a slab in our DFT code, with a search for lower electronic states, 2 runs (64 to 74 atoms): 123 to 190 s each on 16 vCPUs (AMD EPYC).", "optB88-vdW single point on a slab in our DFT code, with a search for lower electronic states, 2 runs (64 to 74 atoms): 37 to 63 s each on 16 vCPUs (AMD EPYC).", "RPBE single point on a slab in our DFT code, with a search for lower electronic states, 2 runs (64 to 74 atoms): 32 to 44 s each on 16 vCPUs (AMD EPYC).", "searches for saddles and their ends with a learned potential, and not DFT (74 atoms): 33 s on one shared H100.", "rev-vdW-DF2 force constants of an adsorbate by finite differences in our DFT code, 2 runs (74 atoms): 625 to 1,024 s each on 16 vCPUs (Intel Xeon)."]}